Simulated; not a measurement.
{"material": "amorphous Y₀.₈Ca₀.₂O₁.₄ on GaN", "family": "amorphous insulators on GaN and silicon carbide", "design": {"channel": "GaN", "host": "Y", "guest": "Ca", "share": 0.2, "nitrogen": 0}, "what": "one periodic stack of amorphous Y₀.₈Ca₀.₂O₁.₄ and GaN(0001), with two interfaces", "formula": "Ca9Ga120Y36H18N120O72", "method": "Quenched from the melt with the learned potential PET-MAD, and partly relaxed in r²SCAN with the channel's inner planes held. The barriers use this stack's line-up, HSE06 edges for the channel, and dielectric-dependent PBE0 edges for the vibrating glass. The channel is two mirrored halves, whose backs are capped with hydrogen and face each other across a gap.", "check_against_measurements": {"summary": "Barriers for holes were compared with 18 photoemission values from three groups, mostly of simple oxides on GaN. A change of insulator within one group's values was 0.63 eV off, against 1.03 eV for predicting no change, but among the metal oxides alone it was hardly better than predicting no change. Barriers for electrons failed the same check (1.6 eV off, no better than no change), and oxynitrides, the interface's own dipole and the other properties are unchecked.", "properties": {"barrier for holes": {"bar": "missed, with an error in a change of 0.63 eV, where 0.5 was allowed and predicting no change gives 1.03", "least_change_taken_as_resolved": "0.65 eV"}}, "failed": {"barrier for electrons": "an error in a change of 1.63 eV, against a bar of 0.50 and 1.60 for predicting no change"}}, "known_limit": "Against 12 measured cases on GaN and SiC, ten of this method's conduction edges were within about 0.8 eV, as often high as low. MgO's was about 3 eV too low, and that of an oxide of Al and Ti 1.5 eV too high. So a change in the barrier for electrons between insulators was no better than predicting none.", "caveats": ["By our own rule, a cell is partly crystallised if its cations' strongest Bragg peak is over half a perfect crystal's. Glassy ones have 0.15 to 0.4 of it, and some lie between.", "The hybrid's gaps of these glasses can miss those of real films by about 2 eV either way. Silica's is 9.9 eV against a measured 8.9 (Afanas'ev and Stesmans, 2000), and MgO's barriers on GaN are 2.3 eV for holes and 0.1 for electrons, against a measured 1.2 and 2.8 (Supardan and colleagues, 2019)."], "quench_ps": 13.8, "partly_crystallised": false, "strongest_bragg_peak_of_the_cations": 0.366, "barriers_ev": {"electrons": 1.401, "holes": 0.955}, "r2scan_gap_at_one_k_point_ev": 2.153, "largest_force_left_ev_angstrom": 0.1, "structure_from_learned_potential": {"lattice_angstrom": [[9.567, 5.524, 0.0], [-9.567, 5.524, 0.0], [0.0, 0.0, 48.576]], "sites_fractional": [["Ga", 0.0029, 0.5013, 0.5771], ["Ga", 0.1644, 0.8329, 0.575], ["Ga", 0.0064, 0.0048, 0.5787], ["Ga", 0.1707, 0.3308, 0.5779], ["Ga", 0.3297, 0.6664, 0.5776], ["Ga", 0.3418, 0.169, 0.5772], ["Ga", 0.4966, 0.5092, 0.5775], ["Ga", 0.6765, 0.8369, 0.5782], ["Ga", 0.4915, 0.9902, 0.5817], ["Ga", 0.6656, 0.3342, 0.5824], ["Ga", 0.825, 0.6561, 0.5776], ["Ga", 0.8325, 0.1677, 0.5703], ["N", 0.1651, 0.6661, 0.563], ["N", 0.3361, 0.9995, 0.5641], ["N", 0.1723, 0.1665, 0.5643], ["N", 0.3279, 0.5, 0.5636], ["N", 0.5038, 0.8332, 0.5659], ["N", 0.5069, 0.3427, 0.5655], ["N", 0.6681, 0.6688, 0.5638], ["N", 0.8403, 0.0047, 0.5638], ["N", 0.6607, 0.1639, 0.5674], ["N", 0.8311, 0.4928, 0.5651], ["N", 0.9916, 0.8304, 0.5649], ["N", 0.0028, 0.3324, 0.5642], ["Ga", 0.1669, 0.6665, 0.5236], ["Ga", 0.3342, 0.0002, 0.5242], ["Ga", 0.1675, 0.1665, 0.5243], ["Ga", 0.333, 0.5003, 0.524], ["Ga", 0.5005, 0.8336, 0.5252], ["Ga", 0.5017, 0.3354, 0.525], ["Ga", 0.6669, 0.6668, 0.5241], ["Ga", 0.8343, 0.9985, 0.5234], ["Ga", 0.6628, 0.1664, 0.5246], ["Ga", 0.8324, 0.4986, 0.5247], ["Ga", 0.9981, 0.8327, 0.5244], ["Ga", 0.0026, 0.3351, 0.5234], ["N", 0.0, 0.5, 0.511], ["N", 0.1667, 0.8333, 0.511], ["N", 0.0, 0.0, 0.511], ["N", 0.1667, 0.3333, 0.511], ["N", 0.3333, 0.6667, 0.511], ["N", 0.3333, 0.1667, 0.511], ["N", 0.5, 0.5, 0.511], ["N", 0.6667, 0.8333, 0.511], ["N", 0.5, 0.0, 0.511], ["N", 0.6667, 0.3333, 0.511], ["N", 0.8333, 0.6667, 0.511], ["N", 0.8333, 0.1667, 0.511], ["Ga", 0.0, 0.5, 0.4707], ["Ga", 0.1667, 0.8333, 0.4707], ["Ga", 0.0, 0.0, 0.4707], ["Ga", 0.1667, 0.3333, 0.4707], ["Ga", 0.3333, 0.6667, 0.4707], ["Ga", 0.3333, 0.1667, 0.4707], ["Ga", 0.5, 0.5, 0.4707], ["Ga", 0.6667, 0.8333, 0.4707], ["Ga", 0.5, 0.0, 0.4707], ["Ga", 0.6667, 0.3333, 0.4707], ["Ga", 0.8333, 0.6667, 0.4707], ["Ga", 0.8333, 0.1667, 0.4707], ["N", 0.1667, 0.6667, 0.4575], ["N", 0.3333, 1.0, 0.4575], ["N", 0.1667, 0.1667, 0.4575], ["N", 0.3333, 0.5, 0.4575], ["N", 0.5, 0.8333, 0.4575], ["N", 0.5, 0.3333, 0.4575], ["N", 0.6667, 0.6667, 0.4575], ["N", 0.8333, 1.0, 0.4575], ["N", 0.6667, 0.1667, 0.4575], ["N", 0.8333, 0.5, 0.4575], ["N", 0.0, 0.8333, 0.4575], ["N", 1.0, 0.3333, 0.4575], ["Ga", 0.1667, 0.6667, 0.4172], ["Ga", 0.3333, 1.0, 0.4172], ["Ga", 0.1667, 0.1667, 0.4172], ["Ga", 0.3333, 0.5, 0.4172], ["Ga", 0.5, 0.8333, 0.4172], ["Ga", 0.5, 0.3333, 0.4172], ["Ga", 0.6667, 0.6667, 0.4172], ["Ga", 0.8333, 1.0, 0.4172], ["Ga", 0.6667, 0.1667, 0.4172], ["Ga", 0.8333, 0.5, 0.4172], ["Ga", 0.0, 0.8333, 0.4172], ["Ga", 1.0, 0.3333, 0.4172], ["N", 0.0, 0.5, 0.404], ["N", 0.1667, 0.8333, 0.404], ["N", 0.0, 0.0, 0.404], ["N", 0.1667, 0.3333, 0.404], ["N", 0.3333, 0.6667, 0.404], ["N", 0.3333, 0.1667, 0.404], ["N", 0.5, 0.5, 0.404], ["N", 0.6667, 0.8333, 0.404], ["N", 0.5, 0.0, 0.404], ["N", 0.6667, 0.3333, 0.404], ["N", 0.8333, 0.6667, 0.404], ["N", 0.8333, 0.1667, 0.404], ["Ga", 0.0, 0.5, 0.3637], ["Ga", 0.1667, 0.8333, 0.3637], ["Ga", 0.0, 0.0, 0.3637], ["Ga", 0.1667, 0.3333, 0.3637], ["Ga", 0.3333, 0.6667, 0.3637], ["Ga", 0.3333, 0.1667, 0.3637], ["Ga", 0.5, 0.5, 0.3637], ["Ga", 0.6667, 0.8333, 0.3637], ["Ga", 0.5, 0.0, 0.3637], ["Ga", 0.6667, 0.3333, 0.3637], ["Ga", 0.8333, 0.6667, 0.3637], ["Ga", 0.8333, 0.1667, 0.3637], ["N", 0.1667, 0.6667, 0.3506], ["N", 0.3333, 1.0, 0.3506], ["N", 0.1667, 0.1667, 0.3506], ["N", 0.3333, 0.5, 0.3506], ["N", 0.5, 0.8333, 0.3506], ["N", 0.5, 0.3333, 0.3506], ["N", 0.6667, 0.6667, 0.3506], ["N", 0.8333, 1.0, 0.3506], ["N", 0.6667, 0.1667, 0.3506], ["N", 0.8333, 0.5, 0.3506], ["N", 0.0, 0.8333, 0.3506], ["N", 1.0, 0.3333, 0.3506], ["H", 0.3333, 1.0, 0.3296], ["H", 0.1667, 0.1667, 0.3296], ["H", 0.3333, 0.5, 0.3296], ["H", 0.5, 0.8333, 0.3296], ["H", 0.6667, 0.6667, 0.3296], ["H", 0.6667, 0.1667, 0.3296], ["H", 0.8333, 0.5, 0.3296], ["H", 0.0, 0.8333, 0.3296], ["H", 1.0, 0.3333, 0.3296], ["Ga", 0.0036, 0.5025, 0.0081], ["Ga", 0.1693, 0.836, 0.9999], ["Ga", 0.0029, 0.0027, 0.9982], ["Ga", 0.1575, 0.3288, 0.9997], ["Ga", 0.3426, 0.6656, 0.9972], ["Ga", 0.3354, 0.1802, 0.9992], ["Ga", 0.5061, 0.5028, 0.0079], ["Ga", 0.6706, 0.8403, 0.9953], ["Ga", 0.4983, 0.0121, 0.9959], ["Ga", 0.6739, 0.3407, 0.9993], ["Ga", 0.8401, 0.6729, 0.9979], ["Ga", 0.8296, 0.1669, 0.998], ["N", 0.1754, 0.6684, 0.0125], ["N", 0.3329, 0.0085, 0.0122], ["N", 0.1654, 0.1693, 0.0134], ["N", 0.3334, 0.4969, 0.0127], ["N", 0.5018, 0.8396, 0.0101], ["N", 0.5053, 0.3359, 0.0144], ["N", 0.6716, 0.6735, 0.012], ["N", 0.8351, 0.0023, 0.0118], ["N", 0.6664, 0.1712, 0.0126], ["N", 0.8393, 0.5082, 0.014], ["N", 0.0035, 0.8365, 0.0132], ["N", 0.9959, 0.3321, 0.0142], ["Ga", 0.1701, 0.6694, 0.0539], ["Ga", 0.3345, 0.0017, 0.0525], ["Ga", 0.1662, 0.1659, 0.0532], ["Ga", 0.3313, 0.4996, 0.0539], ["Ga", 0.5015, 0.8356, 0.0514], ["Ga", 0.5002, 0.331, 0.0545], ["Ga", 0.6702, 0.671, 0.0535], ["Ga", 0.8338, 0.0002, 0.0522], ["Ga", 0.6664, 0.1664, 0.0525], ["Ga", 0.8319, 0.501, 0.0543], ["Ga", 0.0008, 0.8345, 0.053], ["Ga", 0.9987, 0.3304, 0.0544], ["N", 0.0, 0.5, 0.0666], ["N", 0.1667, 0.8333, 0.0666], ["N", 0.0, 0.0, 0.0666], ["N", 0.1667, 0.3333, 0.0666], ["N", 0.3333, 0.6667, 0.0666], ["N", 0.3333, 0.1667, 0.0666], ["N", 0.5, 0.5, 0.0666], ["N", 0.6667, 0.8333, 0.0666], ["N", 0.5, 0.0, 0.0666], ["N", 0.6667, 0.3333, 0.0666], ["N", 0.8333, 0.6667, 0.0666], ["N", 0.8333, 0.1667, 0.0666], ["Ga", 0.0, 0.5, 0.1069], ["Ga", 0.1667, 0.8333, 0.1069], ["Ga", 0.0, 0.0, 0.1069], ["Ga", 0.1667, 0.3333, 0.1069], ["Ga", 0.3333, 0.6667, 0.1069], ["Ga", 0.3333, 0.1667, 0.1069], ["Ga", 0.5, 0.5, 0.1069], ["Ga", 0.6667, 0.8333, 0.1069], ["Ga", 0.5, 0.0, 0.1069], ["Ga", 0.6667, 0.3333, 0.1069], ["Ga", 0.8333, 0.6667, 0.1069], ["Ga", 0.8333, 0.1667, 0.1069], ["N", 0.1667, 0.6667, 0.1201], ["N", 0.3333, 1.0, 0.1201], ["N", 0.1667, 0.1667, 0.1201], ["N", 0.3333, 0.5, 0.1201], ["N", 0.5, 0.8333, 0.1201], ["N", 0.5, 0.3333, 0.1201], ["N", 0.6667, 0.6667, 0.1201], ["N", 0.8333, 1.0, 0.1201], ["N", 0.6667, 0.1667, 0.1201], ["N", 0.8333, 0.5, 0.1201], ["N", 0.0, 0.8333, 0.1201], ["N", 1.0, 0.3333, 0.1201], ["Ga", 0.1667, 0.6667, 0.1604], ["Ga", 0.3333, 1.0, 0.1604], ["Ga", 0.1667, 0.1667, 0.1604], ["Ga", 0.3333, 0.5, 0.1604], ["Ga", 0.5, 0.8333, 0.1604], ["Ga", 0.5, 0.3333, 0.1604], ["Ga", 0.6667, 0.6667, 0.1604], ["Ga", 0.8333, 1.0, 0.1604], ["Ga", 0.6667, 0.1667, 0.1604], ["Ga", 0.8333, 0.5, 0.1604], ["Ga", 0.0, 0.8333, 0.1604], ["Ga", 1.0, 0.3333, 0.1604], ["N", 0.0, 0.5, 0.1736], ["N", 0.1667, 0.8333, 0.1736], ["N", 0.0, 0.0, 0.1736], ["N", 0.1667, 0.3333, 0.1736], ["N", 0.3333, 0.6667, 0.1736], ["N", 0.3333, 0.1667, 0.1736], ["N", 0.5, 0.5, 0.1736], ["N", 0.6667, 0.8333, 0.1736], ["N", 0.5, 0.0, 0.1736], ["N", 0.6667, 0.3333, 0.1736], ["N", 0.8333, 0.6667, 0.1736], ["N", 0.8333, 0.1667, 0.1736], ["Ga", 0.0, 0.5, 0.2139], ["Ga", 0.1667, 0.8333, 0.2139], ["Ga", 0.0, 0.0, 0.2139], ["Ga", 0.1667, 0.3333, 0.2139], ["Ga", 0.3333, 0.6667, 0.2139], ["Ga", 0.3333, 0.1667, 0.2139], ["Ga", 0.5, 0.5, 0.2139], ["Ga", 0.6667, 0.8333, 0.2139], ["Ga", 0.5, 0.0, 0.2139], ["Ga", 0.6667, 0.3333, 0.2139], ["Ga", 0.8333, 0.6667, 0.2139], ["Ga", 0.8333, 0.1667, 0.2139], ["N", 0.1667, 0.6667, 0.227], ["N", 0.3333, 1.0, 0.227], ["N", 0.1667, 0.1667, 0.227], ["N", 0.3333, 0.5, 0.227], ["N", 0.5, 0.8333, 0.227], ["N", 0.5, 0.3333, 0.227], ["N", 0.6667, 0.6667, 0.227], ["N", 0.8333, 1.0, 0.227], ["N", 0.6667, 0.1667, 0.227], ["N", 0.8333, 0.5, 0.227], ["N", 0.0, 0.8333, 0.227], ["N", 1.0, 0.3333, 0.227], ["H", 0.3333, 1.0, 0.248], ["H", 0.1667, 0.1667, 0.248], ["H", 0.3333, 0.5, 0.248], ["H", 0.5, 0.8333, 0.248], ["H", 0.6667, 0.6667, 0.248], ["H", 0.6667, 0.1667, 0.248], ["H", 0.8333, 0.5, 0.248], ["H", 0.0, 0.8333, 0.248], ["H", 1.0, 0.3333, 0.248], ["O", 0.3112, 0.6746, 0.6151], ["Y", 0.6363, 0.0157, 0.7056], ["O", 0.2093, 0.9383, 0.8548], ["O", 0.3858, 0.8628, 0.9066], ["O", 0.5638, 0.318, 0.7526], ["O", 0.5676, 0.5516, 0.721], ["O", 0.7978, 0.5178, 0.8516], ["O", 0.7202, 0.8669, 0.6148], ["O", 0.6448, 0.9646, 0.6643], ["O", 0.927, 0.4011, 0.7313], ["O", 0.5772, 0.6544, 0.6692], ["O", 0.5249, 0.318, 0.8628], ["O", 0.616, 0.0777, 0.8577], ["Y", 0.8602, 0.8496, 0.9326], ["Y", 0.2088, 0.0125, 0.9404], ["Y", 0.8927, 0.0648, 0.8613], ["O", 0.9777, 0.2486, 0.7707], ["O", 0.3792, 0.1846, 0.6139], ["Y", 0.118, 0.2348, 0.8053], ["O", 0.2604, 0.0034, 0.6622], ["O", 0.0247, 0.0022, 0.9607], ["Y", 0.975, 0.2754, 0.9294], ["O", 0.8954, 0.8689, 0.6699], ["O", 0.6892, 0.4, 0.9643], ["Y", 0.9644, 0.8075, 0.6337], ["Y", 0.8194, 0.7815, 0.8129], ["Y", 0.5, 0.1451, 0.6471], ["Y", 0.3961, 0.0108, 0.877], ["Y", 0.1701, 0.4807, 0.6397], ["O", 0.4924, 0.0465, 0.9593], ["O", 0.0485, 0.5225, 0.9222], ["Y", 0.3899, 0.5888, 0.8169], ["Ca", 0.0503, 0.8152, 0.7628], ["O", 0.1175, 0.6507, 0.8531], ["Ca", 0.0916, 0.9786, 0.6947], ["O", 0.0077, 0.481, 0.6143], ["O", 0.3467, 0.3391, 0.7946], ["Y", 0.0095, 0.2766, 0.7043], ["O", 0.1692, 0.6704, 0.7496], ["Y", 0.2228, 0.1794, 0.6413], ["O", 0.8008, 0.6171, 0.6163], ["Y", 0.855, 0.0173, 0.7645], ["O", 0.1888, 0.3457, 0.9071], ["Ca", 0.153, 0.4825, 0.8736], ["O", 0.7987, 0.6458, 0.904], ["O", 0.9863, 0.3893, 0.6693], ["Y", 0.1487, 0.4735, 0.7599], ["Y", 0.7622, 0.2799, 0.7614], ["O", 0.1854, 0.8257, 0.9625], ["Y", 0.4093, 0.6115, 0.7033], ["O", 0.0797, 0.0493, 0.7773], ["Y", 0.004, 0.7696, 0.8719], ["Y", 0.5276, 0.7733, 0.6382], ["O", 0.9741, 0.7743, 0.7186], ["Y", 0.5647, 0.5619, 0.7657], ["O", 0.3863, 0.5054, 0.8581], ["O", 0.1811, 0.3237, 0.6158], ["O", 0.7666, 0.3261, 0.8037], ["O", 0.8221, 0.1754, 0.961], ["Ca", 0.5317, 0.2524, 0.9354], ["O", 0.0844, 0.1702, 0.6751], ["O", 0.3443, 0.1313, 0.9052], ["O", 0.4694, 0.967, 0.62], ["Y", 0.8706, 0.4701, 0.6471], ["Y", 0.2448, 0.7138, 0.935], ["O", 0.8103, 0.0013, 0.813], ["Ca", 0.0399, 0.6109, 0.7084], ["O", 0.4913, 0.5614, 0.6133], ["O", 0.3434, 0.2335, 0.9623], ["O", 0.7401, 0.5131, 0.6797], ["O", 0.4658, 0.1261, 0.809], ["Y", 0.6198, 0.5432, 0.8757], ["O", 0.7443, 0.3072, 0.9134], ["Y", 0.7692, 0.7091, 0.6997], ["O", 0.2846, 0.9386, 0.7677], ["Y", 0.7345, 0.3005, 0.8702], ["O", 0.0262, 0.0197, 0.6169], ["O", 0.2127, 0.4354, 0.7188], ["O", 0.5922, 0.1808, 0.6913], ["O", 0.3126, 0.6603, 0.6681], ["Y", 0.8478, 0.5251, 0.9336], ["Ca", 0.5847, 0.3647, 0.8188], ["Y", 0.2547, 0.8105, 0.645], ["O", 0.4843, 0.4359, 0.911], ["O", 0.0564, 0.8807, 0.9108], ["Ca", 0.6424, 0.0016, 0.9348], ["O", 0.7662, 0.7752, 0.7663], ["Ca", 0.2272, 0.8364, 0.8185], ["O", 0.8621, 0.6922, 0.9611], ["Y", 0.6125, 0.0407, 0.8134], ["O", 0.477, 0.816, 0.7203], ["O", 0.8464, 0.0619, 0.7188], ["Y", 0.3339, 0.4231, 0.942], ["Y", 0.3573, 0.1539, 0.7765], ["O", 0.6859, 0.8467, 0.9578], ["O", 0.8576, 0.0583, 0.9065], ["O", 0.9828, 0.716, 0.8059], ["Y", 0.96, 0.5047, 0.8251], ["O", 0.1313, 0.332, 0.9629], ["O", 0.8609, 0.8451, 0.8561], ["Y", 0.5652, 0.3521, 0.7055], ["O", 0.9347, 0.327, 0.8573], ["O", 0.4325, 0.8183, 0.8087], ["Ca", 0.8625, 0.0305, 0.6484], ["O", 0.1605, 0.4718, 0.8075], ["Y", 0.5901, 0.4989, 0.6421], ["Y", 0.3074, 0.2798, 0.878], ["O", 0.6072, 0.5955, 0.812], ["O", 0.1436, 0.8274, 0.6117], ["O", 0.6696, 0.3288, 0.6221], ["O", 0.0372, 0.6836, 0.6607], ["O", 0.6478, 0.0476, 0.7636], ["O", 0.1116, 0.1889, 0.8495], ["Y", 0.3955, 0.8206, 0.7612], ["O", 0.3979, 0.6099, 0.7674], ["O", 0.3494, 0.6296, 0.9599], ["O", 0.4419, 0.3127, 0.6663]]}, "structure_after_r2scan": {"lattice_angstrom": [[9.567, 5.524, 0.0], [-9.567, 5.524, 0.0], [0.0, 0.0, 48.576]], "sites_fractional": [["Ga", 0.0017, 0.4993, 0.5774], ["Ga", 0.164, 0.8311, 0.5753], ["Ga", 0.0049, 0.0021, 0.5792], ["Ga", 0.1695, 0.3289, 0.5781], ["Ga", 0.3287, 0.6646, 0.5777], ["Ga", 0.3398, 0.1672, 0.577], ["Ga", 0.4962, 0.5076, 0.5776], ["Ga", 0.6749, 0.8357, 0.5784], ["Ga", 0.4909, 0.9881, 0.5814], ["Ga", 0.6654, 0.3332, 0.5818], ["Ga", 0.8248, 0.6553, 0.578], ["Ga", 0.8324, 0.1662, 0.5708], ["N", 0.1643, 0.6643, 0.5632], ["N", 0.3351, 0.9978, 0.5641], ["N", 0.1701, 0.1644, 0.5644], ["N", 0.3275, 0.4983, 0.5638], ["N", 0.5023, 0.831, 0.5657], ["N", 0.5058, 0.341, 0.5655], ["N", 0.6678, 0.6677, 0.564], ["N", 0.8396, 0.003, 0.564], ["N", 0.6605, 0.1625, 0.5672], ["N", 0.831, 0.4925, 0.5651], ["N", 0.9917, 0.829, 0.565], ["N", 0.0025, 0.3312, 0.5642], ["Ga", 0.1668, 0.6663, 0.5238], ["Ga", 0.334, 0.9999, 0.5243], ["Ga", 0.1671, 0.1663, 0.5244], ["Ga", 0.3327, 0.5001, 0.5242], ["Ga", 0.5002, 0.8332, 0.5252], ["Ga", 0.5016, 0.3354, 0.525], ["Ga", 0.6669, 0.6667, 0.5243], ["Ga", 0.8344, 0.9984, 0.5236], ["Ga", 0.6628, 0.1662, 0.5247], ["Ga", 0.8326, 0.4988, 0.5248], ["Ga", 0.998, 0.8326, 0.5247], ["Ga", 0.0026, 0.335, 0.5236], ["N", 0.0, 0.5, 0.511], ["N", 0.1667, 0.8333, 0.511], ["N", 0.0, 0.0, 0.511], ["N", 0.1667, 0.3333, 0.511], ["N", 0.3333, 0.6667, 0.511], ["N", 0.3333, 0.1667, 0.511], ["N", 0.5, 0.5, 0.511], ["N", 0.6667, 0.8333, 0.511], ["N", 0.5, 0.0, 0.511], ["N", 0.6667, 0.3333, 0.511], ["N", 0.8333, 0.6667, 0.511], ["N", 0.8333, 0.1667, 0.511], ["Ga", 0.0, 0.5, 0.4707], ["Ga", 0.1667, 0.8333, 0.4707], ["Ga", 0.0, 0.0, 0.4707], ["Ga", 0.1667, 0.3333, 0.4707], ["Ga", 0.3333, 0.6667, 0.4707], ["Ga", 0.3333, 0.1667, 0.4707], ["Ga", 0.5, 0.5, 0.4707], ["Ga", 0.6667, 0.8333, 0.4707], ["Ga", 0.5, 0.0, 0.4707], ["Ga", 0.6667, 0.3333, 0.4707], ["Ga", 0.8333, 0.6667, 0.4707], ["Ga", 0.8333, 0.1667, 0.4707], ["N", 0.1667, 0.6667, 0.4575], ["N", 0.3333, 1.0, 0.4575], ["N", 0.1667, 0.1667, 0.4575], ["N", 0.3333, 0.5, 0.4575], ["N", 0.5, 0.8333, 0.4575], ["N", 0.5, 0.3333, 0.4575], ["N", 0.6667, 0.6667, 0.4575], ["N", 0.8333, 1.0, 0.4575], ["N", 0.6667, 0.1667, 0.4575], ["N", 0.8333, 0.5, 0.4575], ["N", 0.0, 0.8333, 0.4575], ["N", 1.0, 0.3333, 0.4575], ["Ga", 0.1667, 0.6667, 0.4172], ["Ga", 0.3333, 1.0, 0.4172], ["Ga", 0.1667, 0.1667, 0.4172], ["Ga", 0.3333, 0.5, 0.4172], ["Ga", 0.5, 0.8333, 0.4172], ["Ga", 0.5, 0.3333, 0.4172], ["Ga", 0.6667, 0.6667, 0.4172], ["Ga", 0.8333, 1.0, 0.4172], ["Ga", 0.6667, 0.1667, 0.4172], ["Ga", 0.8333, 0.5, 0.4172], ["Ga", 0.0, 0.8333, 0.4172], ["Ga", 1.0, 0.3333, 0.4172], ["N", 0.0, 0.5, 0.404], ["N", 0.1667, 0.8333, 0.404], ["N", 0.0, 0.0, 0.404], ["N", 0.1667, 0.3333, 0.404], ["N", 0.3333, 0.6667, 0.404], ["N", 0.3333, 0.1667, 0.404], ["N", 0.5, 0.5, 0.404], ["N", 0.6667, 0.8333, 0.404], ["N", 0.5, 0.0, 0.404], ["N", 0.6667, 0.3333, 0.404], ["N", 0.8333, 0.6667, 0.404], ["N", 0.8333, 0.1667, 0.404], ["Ga", 0.0, 0.5, 0.3637], ["Ga", 0.1667, 0.8333, 0.3637], ["Ga", 0.0, 0.0, 0.3637], ["Ga", 0.1667, 0.3333, 0.3637], ["Ga", 0.3333, 0.6667, 0.3637], ["Ga", 0.3333, 0.1667, 0.3637], ["Ga", 0.5, 0.5, 0.3637], ["Ga", 0.6667, 0.8333, 0.3637], ["Ga", 0.5, 0.0, 0.3637], ["Ga", 0.6667, 0.3333, 0.3637], ["Ga", 0.8333, 0.6667, 0.3637], ["Ga", 0.8333, 0.1667, 0.3637], ["N", 0.1667, 0.6667, 0.3506], ["N", 0.3333, 1.0, 0.3506], ["N", 0.1667, 0.1667, 0.3506], ["N", 0.3333, 0.5, 0.3506], ["N", 0.5, 0.8333, 0.3506], ["N", 0.5, 0.3333, 0.3506], ["N", 0.6667, 0.6667, 0.3506], ["N", 0.8333, 1.0, 0.3506], ["N", 0.6667, 0.1667, 0.3506], ["N", 0.8333, 0.5, 0.3506], ["N", 0.0, 0.8333, 0.3506], ["N", 1.0, 0.3333, 0.3506], ["H", 0.3333, 1.0, 0.3296], ["H", 0.1667, 0.1667, 0.3296], ["H", 0.3333, 0.5, 0.3296], ["H", 0.5, 0.8333, 0.3296], ["H", 0.6667, 0.6667, 0.3296], ["H", 0.6667, 0.1667, 0.3296], ["H", 0.8333, 0.5, 0.3296], ["H", 0.0, 0.8333, 0.3296], ["H", 1.0, 0.3333, 0.3296], ["Ga", 0.0011, 0.5002, 0.0071], ["Ga", 0.1673, 0.8317, 0.0007], ["Ga", 0.0012, 0.0003, 0.9982], ["Ga", 0.1556, 0.3261, 0.9999], ["Ga", 0.3394, 0.663, 0.9973], ["Ga", 0.3325, 0.1774, 0.9995], ["Ga", 0.5042, 0.5006, 0.0074], ["Ga", 0.6688, 0.8381, 0.9955], ["Ga", 0.4954, 0.01, 0.9963], ["Ga", 0.6701, 0.3377, 0.9997], ["Ga", 0.8374, 0.6709, 0.9982], ["Ga", 0.8267, 0.1641, 0.9982], ["N", 0.1732, 0.665, 0.013], ["N", 0.3302, 0.006, 0.0125], ["N", 0.1631, 0.1667, 0.0137], ["N", 0.3315, 0.4949, 0.0128], ["N", 0.4998, 0.8375, 0.0101], ["N", 0.5024, 0.3337, 0.0146], ["N", 0.6693, 0.6715, 0.0122], ["N", 0.8339, 0.0002, 0.0119], ["N", 0.6642, 0.169, 0.0129], ["N", 0.837, 0.5058, 0.0139], ["N", 0.0017, 0.8341, 0.0133], ["N", 0.9938, 0.3303, 0.014], ["Ga", 0.1694, 0.6684, 0.0538], ["Ga", 0.3341, 0.0015, 0.0526], ["Ga", 0.1657, 0.1655, 0.0532], ["Ga", 0.3311, 0.4994, 0.0537], ["Ga", 0.5011, 0.8353, 0.0513], ["Ga", 0.4998, 0.331, 0.0544], ["Ga", 0.6697, 0.6706, 0.0533], ["Ga", 0.8337, 1.0, 0.0521], ["Ga", 0.6661, 0.1662, 0.0526], ["Ga", 0.8321, 0.5009, 0.054], ["Ga", 0.0005, 0.8343, 0.0529], ["Ga", 0.9984, 0.3305, 0.0541], ["N", 0.0, 0.5, 0.0666], ["N", 0.1667, 0.8333, 0.0666], ["N", 0.0, 0.0, 0.0666], ["N", 0.1667, 0.3333, 0.0666], ["N", 0.3333, 0.6667, 0.0666], ["N", 0.3333, 0.1667, 0.0666], ["N", 0.5, 0.5, 0.0666], ["N", 0.6667, 0.8333, 0.0666], ["N", 0.5, 0.0, 0.0666], ["N", 0.6667, 0.3333, 0.0666], ["N", 0.8333, 0.6667, 0.0666], ["N", 0.8333, 0.1667, 0.0666], ["Ga", 0.0, 0.5, 0.1069], ["Ga", 0.1667, 0.8333, 0.1069], ["Ga", 0.0, 0.0, 0.1069], ["Ga", 0.1667, 0.3333, 0.1069], ["Ga", 0.3333, 0.6667, 0.1069], ["Ga", 0.3333, 0.1667, 0.1069], ["Ga", 0.5, 0.5, 0.1069], ["Ga", 0.6667, 0.8333, 0.1069], ["Ga", 0.5, 0.0, 0.1069], ["Ga", 0.6667, 0.3333, 0.1069], ["Ga", 0.8333, 0.6667, 0.1069], ["Ga", 0.8333, 0.1667, 0.1069], ["N", 0.1667, 0.6667, 0.1201], ["N", 0.3333, 1.0, 0.1201], ["N", 0.1667, 0.1667, 0.1201], ["N", 0.3333, 0.5, 0.1201], ["N", 0.5, 0.8333, 0.1201], ["N", 0.5, 0.3333, 0.1201], ["N", 0.6667, 0.6667, 0.1201], ["N", 0.8333, 1.0, 0.1201], ["N", 0.6667, 0.1667, 0.1201], ["N", 0.8333, 0.5, 0.1201], ["N", 0.0, 0.8333, 0.1201], ["N", 1.0, 0.3333, 0.1201], ["Ga", 0.1667, 0.6667, 0.1604], ["Ga", 0.3333, 1.0, 0.1604], ["Ga", 0.1667, 0.1667, 0.1604], ["Ga", 0.3333, 0.5, 0.1604], ["Ga", 0.5, 0.8333, 0.1604], ["Ga", 0.5, 0.3333, 0.1604], ["Ga", 0.6667, 0.6667, 0.1604], ["Ga", 0.8333, 1.0, 0.1604], ["Ga", 0.6667, 0.1667, 0.1604], ["Ga", 0.8333, 0.5, 0.1604], ["Ga", 0.0, 0.8333, 0.1604], ["Ga", 1.0, 0.3333, 0.1604], ["N", 0.0, 0.5, 0.1736], ["N", 0.1667, 0.8333, 0.1736], ["N", 0.0, 0.0, 0.1736], ["N", 0.1667, 0.3333, 0.1736], ["N", 0.3333, 0.6667, 0.1736], ["N", 0.3333, 0.1667, 0.1736], ["N", 0.5, 0.5, 0.1736], ["N", 0.6667, 0.8333, 0.1736], ["N", 0.5, 0.0, 0.1736], ["N", 0.6667, 0.3333, 0.1736], ["N", 0.8333, 0.6667, 0.1736], ["N", 0.8333, 0.1667, 0.1736], ["Ga", 0.0, 0.5, 0.2139], ["Ga", 0.1667, 0.8333, 0.2139], ["Ga", 0.0, 0.0, 0.2139], ["Ga", 0.1667, 0.3333, 0.2139], ["Ga", 0.3333, 0.6667, 0.2139], ["Ga", 0.3333, 0.1667, 0.2139], ["Ga", 0.5, 0.5, 0.2139], ["Ga", 0.6667, 0.8333, 0.2139], ["Ga", 0.5, 0.0, 0.2139], ["Ga", 0.6667, 0.3333, 0.2139], ["Ga", 0.8333, 0.6667, 0.2139], ["Ga", 0.8333, 0.1667, 0.2139], ["N", 0.1667, 0.6667, 0.227], ["N", 0.3333, 1.0, 0.227], ["N", 0.1667, 0.1667, 0.227], ["N", 0.3333, 0.5, 0.227], ["N", 0.5, 0.8333, 0.227], ["N", 0.5, 0.3333, 0.227], ["N", 0.6667, 0.6667, 0.227], ["N", 0.8333, 1.0, 0.227], ["N", 0.6667, 0.1667, 0.227], ["N", 0.8333, 0.5, 0.227], ["N", 0.0, 0.8333, 0.227], ["N", 1.0, 0.3333, 0.227], ["H", 0.3333, 1.0, 0.248], ["H", 0.1667, 0.1667, 0.248], ["H", 0.3333, 0.5, 0.248], ["H", 0.5, 0.8333, 0.248], ["H", 0.6667, 0.6667, 0.248], ["H", 0.6667, 0.1667, 0.248], ["H", 0.8333, 0.5, 0.248], ["H", 0.0, 0.8333, 0.248], ["H", 1.0, 0.3333, 0.248], ["O", 0.3097, 0.6687, 0.6153], ["Y", 0.6248, 0.0084, 0.7051], ["O", 0.2076, 0.9294, 0.8559], ["O", 0.3848, 0.8551, 0.9099], ["O", 0.5585, 0.265, 0.746], ["O", 0.5631, 0.5345, 0.7218], ["O", 0.7818, 0.5006, 0.8523], ["O", 0.7141, 0.867, 0.6149], ["O", 0.6395, 0.9431, 0.666], ["O", 0.9282, 0.3926, 0.7319], ["O", 0.5734, 0.6417, 0.6702], ["O", 0.514, 0.3047, 0.8627], ["O", 0.5976, 0.0549, 0.8601], ["Y", 0.8562, 0.8446, 0.9326], ["Y", 0.2062, 0.0004, 0.9418], ["Y", 0.8835, 0.065, 0.8618], ["O", 0.9822, 0.2368, 0.7718], ["O", 0.3701, 0.1801, 0.6136], ["Y", 0.1181, 0.2142, 0.8051], ["O", 0.2508, 0.9937, 0.6618], ["O", 0.0226, 0.9954, 0.9608], ["Y", 0.9679, 0.2714, 0.9304], ["O", 0.8917, 0.856, 0.6711], ["O", 0.6788, 0.3949, 0.9649], ["Y", 0.9695, 0.8021, 0.6349], ["Y", 0.8374, 0.8035, 0.8126], ["Y", 0.4937, 0.1416, 0.6449], ["Y", 0.3872, 0.994, 0.8799], ["Y", 0.1653, 0.4763, 0.6398], ["O", 0.4866, 0.0451, 0.9599], ["O", 0.0237, 0.5046, 0.9298], ["Y", 0.3925, 0.5841, 0.8178], ["Ca", 0.0483, 0.8005, 0.765], ["O", 0.1067, 0.6327, 0.8554], ["Ca", 0.089, 0.9668, 0.6951], ["O", 0.0017, 0.4725, 0.6144], ["O", 0.3454, 0.3078, 0.7934], ["Y", 0.0061, 0.2711, 0.7049], ["O", 0.165, 0.6642, 0.7517], ["Y", 0.217, 0.175, 0.6419], ["O", 0.8022, 0.618, 0.6166], ["Y", 0.8369, 0.0081, 0.7649], ["O", 0.1803, 0.3428, 0.9064], ["Ca", 0.1395, 0.4354, 0.8647], ["O", 0.7873, 0.6456, 0.9038], ["O", 0.9838, 0.3799, 0.6694], ["Y", 0.1414, 0.4631, 0.7617], ["Y", 0.7568, 0.2707, 0.7612], ["O", 0.1851, 0.8157, 0.9637], ["Y", 0.4068, 0.6035, 0.7039], ["O", 0.0209, 0.9964, 0.7853], ["Y", 0.9987, 0.7633, 0.8724], ["Y", 0.5241, 0.7593, 0.6388], ["O", 0.975, 0.7652, 0.7198], ["Y", 0.5703, 0.5745, 0.766], ["O", 0.3892, 0.4926, 0.858], ["O", 0.1767, 0.3194, 0.6161], ["O", 0.7892, 0.4041, 0.7935], ["O", 0.8127, 0.167, 0.9614], ["Ca", 0.5228, 0.2458, 0.9361], ["O", 0.0787, 0.1573, 0.6766], ["O", 0.3342, 0.1198, 0.9063], ["O", 0.4681, 0.9636, 0.6196], ["Y", 0.8668, 0.4605, 0.6479], ["Y", 0.2284, 0.6965, 0.935], ["O", 0.7935, 0.9919, 0.8156], ["Ca", 0.0417, 0.6033, 0.7097], ["O", 0.4921, 0.5571, 0.6136], ["O", 0.3364, 0.2271, 0.9627], ["O", 0.7396, 0.5061, 0.6796], ["O", 0.5292, 0.1589, 0.8068], ["Y", 0.608, 0.5312, 0.8766], ["O", 0.7281, 0.2997, 0.913], ["Y", 0.7672, 0.6974, 0.7012], ["O", 0.281, 0.927, 0.7746], ["Y", 0.7119, 0.2811, 0.8704], ["O", 0.0219, 0.0115, 0.6175], ["O", 0.2096, 0.4319, 0.7202], ["O", 0.5915, 0.1733, 0.6865], ["O", 0.311, 0.6518, 0.6686], ["Y", 0.8325, 0.5179, 0.9337], ["Ca", 0.5955, 0.3833, 0.8191], ["Y", 0.2566, 0.8049, 0.6453], ["O", 0.4747, 0.4214, 0.9114], ["O", 0.0558, 0.857, 0.9126], ["Ca", 0.6321, 0.9925, 0.935], ["O", 0.7548, 0.7736, 0.7632], ["Ca", 0.216, 0.8131, 0.8211], ["O", 0.8533, 0.687, 0.9613], ["Y", 0.6015, 0.0102, 0.8159], ["O", 0.4701, 0.8072, 0.7214], ["O", 0.833, 0.0665, 0.72], ["Y", 0.3229, 0.4144, 0.9415], ["Y", 0.3927, 0.149, 0.7768], ["O", 0.684, 0.8433, 0.9581], ["O", 0.8511, 0.0532, 0.9067], ["O", 0.9837, 0.7162, 0.8095], ["Y", 0.9443, 0.5019, 0.8258], ["O", 0.1247, 0.3213, 0.9632], ["O", 0.8722, 0.8537, 0.856], ["Y", 0.5614, 0.3389, 0.7036], ["O", 0.9051, 0.3004, 0.854], ["O", 0.4198, 0.8001, 0.811], ["Ca", 0.8556, 0.0164, 0.6498], ["O", 0.1639, 0.454, 0.8101], ["Y", 0.5908, 0.4931, 0.642], ["Y", 0.3032, 0.2665, 0.8788], ["O", 0.6108, 0.6044, 0.8114], ["O", 0.1439, 0.8188, 0.6119], ["O", 0.6665, 0.3278, 0.6214], ["O", 0.0394, 0.6729, 0.661], ["O", 0.6384, 0.0284, 0.7674], ["O", 0.1077, 0.1978, 0.8506], ["Y", 0.3903, 0.8091, 0.7628], ["O", 0.3917, 0.6028, 0.7691], ["O", 0.3385, 0.6199, 0.9602], ["O", 0.4363, 0.3052, 0.6653]]}, "definitions": "The barrier for holes is the channel's valence edge less the insulator's, and that for electrons is the insulator's conduction edge less the channel's. By our own rule, the glass's valence edge passes over one filled level for every 20 anions, which in oxides usually puts it 0.2 to 0.7 eV under the highest, and with nitrogen can put it further. Its conduction edge passes over up to as many empty levels that are spread over fewer than ten atoms.", "run_times": ["r²SCAN and HSE06 on the channel's crystal (4 atoms): 11 s on 16 vCPUs (Intel Xeon).", "melt, quench and vibrations of the glass with PET-MAD, 6 runs (96 atoms): 1,374 to 2,374 s each on 4 vCPUs (AMD EPYC).", "r²SCAN relaxation of the glass in the DFT code, 6 runs (96 atoms): 204 to 622 s each on 16 vCPUs (AMD EPYC, Intel Xeon).", "levels of the glass in the DFT code, once with HSE06 and twice with dielectric-dependent PBE0, 6 runs (96 atoms): 176 to 250 s each on 16 vCPUs (AMD EPYC).", "melt and quench of the insulator on the channel with PET-MAD, 10 runs (285 atoms): 653 to 2,272 s each on 16 vCPUs (AMD EPYC, Intel Xeon).", "r²SCAN relaxation of the stack in the DFT code, 10 runs (375 atoms): 393 to 1,110 s each on 16 vCPUs (AMD EPYC, Intel Xeon)."]}